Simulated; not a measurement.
{"formula": "HgGa2Te4", "space_group": "I-4", "property": "electric field gradients and quadrupole couplings", "method": {"name": "r²SCAN+rVV10", "program": "dft", "known_error": "These runs use's own PAW data, which differ from the ground state's."}, "notes": ["The gradients are for atoms at rest. Vzz is the tensor's principal value of largest size. A coupling is the size of eQVzz/h, for the isotope's tabulated quadrupole moment Q (Stone, IAEA, INDC(NDS)-0833, 2021). A site's number counts its element's sites in the structure's order.", "Spin–orbit coupling is left out, which can move the gradients at and beside Hg and Te. In our tests it moved some heavy elements' by next to nothing, and Bi's in Bi₂Se₃ by over half.", "We haven't compared a gradient at Hg with measurement, so the known error doesn't cover it.", "The remaining notes are on the crystal's structure and ground state.", "Without spin–orbit coupling, a narrow gap in r²SCAN+rVV10 of a compound of Sb, Te, Hg or Tl can be too wide as well as too narrow.", "With spin–orbit coupling a gap in r²SCAN+rVV10 is usually too narrow, so it needn't be nearer the real one than the gap without."], "structure": {"cell": {"a": 6.147, "c": 11.787}, "sites": [["Hg", "2a", 0, 0, 0], ["Ga", "2b", 0, 0, 0.5], ["Ga", "2c", 0, 0.5, 0.25], ["Te", "8g", 0.2223, 0.2491, 0.6392]], "relaxed_in": "r²SCAN+rVV10", "starting_structure": "a calculated one from the Materials Project"}, "values": {"sites": {"Hg": {"Vzz_1e21_V_per_m2": 1.63, "asymmetry": 0.0, "Vzz_axis": "along c", "isotope": "201Hg", "quadrupole_coupling_size_MHz": 15.3, "highest_NQR_line_MHz": 7.64}, "Ga1": {"Vzz_1e21_V_per_m2": -1.01, "asymmetry": 0.0, "isotope": "69Ga", "quadrupole_coupling_size_MHz": 4.16, "highest_NQR_line_MHz": 2.08}, "Ga2": {"Vzz_1e21_V_per_m2": 1.29, "asymmetry": 0.0, "isotope": "69Ga", "quadrupole_coupling_size_MHz": 5.34, "highest_NQR_line_MHz": 2.67}, "Te": {"Vzz_1e21_V_per_m2": -25.6, "asymmetry": 0.51}}}, "ground_state": {"method": "r²SCAN+rVV10", "program": "dft", "energy_above_hull_meV_per_atom": 0, "magnetic_order": "none"}, "run_times": {"this_property": ["r²SCAN+rVV10 single point with electric field gradients (7 atoms, 200 k-points): 22 s on 4 vCPUs (Intel Xeon)."]}}